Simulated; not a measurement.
{"formula": "KAg2(SeO3)2", "space_group": "P-1", "property": "effective masses", "method": {"name": "r²SCAN without spin–orbit coupling or phonons, as the bare bands' conductivity masses, averaged over each edge's carriers at 300 K", "program": "The DFT code and BoltzTraP2 26.3.1"}, "notes": ["A carrier's mass is the harmonic mean over directions.", "The distance to the next band is the least at one k-point, among the states within 0.1 eV of the edge.", "The moments are held in their order, which a real crystal may have lost at 300 K. Another order, even of nearly the same energy, can halve or double a heavy mass.", "The remaining notes are on the crystal's structure and ground state.", "r²SCAN can choose the wrong magnetic order, or give one to a crystal that really has none."], "caution": "Some of these results are doubtful; see the notes after them.", "structure": {"cell": {"a": 5.215, "b": 6.126, "c": 6.568, "alpha": 69.05, "beta": 69.41, "gamma": 67.46}, "sites": [["K", "1a", 0, 0, 0], ["Ag", "2i", 0.4604, 0.3, 0.7654], ["Se", "2i", 0.2337, 0.2668, 0.3608], ["O", "2i", 0.0776, 0.5525, 0.2307], ["O", "2i", 0.3957, 0.1274, 0.1397], ["O", "2i", 0.4716, 0.699, 0.6039]], "relaxed_in": "r²SCAN", "starting_structure": "a calculated one from the Alexandria database"}, "values": {"electron_mass_mₑ": 17, "electron_masses_by_direction_mₑ": {"at 10° from the normal to the ab plane": 9.2, "at 19° from the normal to the ac plane": 21, "at 10° from a": 48}, "electron_density_of_states_mass_mₑ": 12, "effective_density_of_conduction_states_at_300_K_per_cm3": 1e+21, "distance_to_the_next_conduction_band_of_its_spin_eV": 3.35, "hole_mass_mₑ": 2.6, "hole_masses_by_direction_mₑ": {"at 8° from [01−1]": 1.2, "at 13° from [011]": 3.4, "at 5° from the normal to the bc plane": 33}, "hole_density_of_states_mass_mₑ": 5.7, "effective_density_of_valence_states_at_300_K_per_cm3": 3.4e+20, "distance_to_the_next_valence_band_of_its_spin_eV": 0.13}, "ground_state": {"method": "r²SCAN", "program": "dft", "energy_above_hull_meV_per_atom": 64, "magnetic_order": "antiferromagnetic"}, "notes_on_the_results": {"notes": ["The gap of these bands, 0.34 eV, is well under HSE06's, 0.90, so their edges may be other states than the real ones, or have other shapes.", "The magnetic cell is twice as large as the crystal's primitive cell. That folds the bands, so the next band can be the same one, brought from another wavevector.", "The remaining notes are on the crystal's structure and ground state.", "In r²SCAN, a gap as narrow as this crystal's is often half the real one, or less."], "on_the_method": {"known_error": "We have no test on magnets or on bands as narrow as its electrons', whose masses depend strongly on the functional, and whose real carriers often hop as small polarons."}}, "run_times": {"this_property": ["r²SCAN single point with band energies, 5 runs (22 atoms, 126 k-points, spin-polarised): from 28 s (bands at 276 k-points) to 2.4 min (bands at 320 k-points) on 16 vCPUs, summing to 7.0 min.", "BoltzTraP2, band interpolation and Boltzmann transport (22 atoms, 10 bands, 615 irreducible k-points): 7 s on 4 vCPUs (AMD EPYC).", "Together these used 1.9 vCPU-hours."]}}